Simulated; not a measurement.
{"material": "amorphous Ta₂O₅ on GaAs", "family": "amorphous insulators on silicon, germanium and other cubic channels", "design": {"channel": "GaAs", "host": "Ta", "guest": null, "share": 0.3, "nitrogen": 0}, "what": "one periodic stack of amorphous Ta₂O₅ and GaAs(001), with two interfaces", "formula": "Ga48Ta36As40O102", "method": "A stack is periodic, with two abrupt interfaces on GaAs(001), and has no native oxide, interlayer, hydrogen or fixed charge. Both of the channel's faces end in Ga. The insulator has just enough extra anions to take the electrons of the faces' cut bonds. The insulator was melted and quenched between the faces by the learned potential PET-MAD, with every mass set to 25 u, under restraints that keep the channel whole, its back bonds free of anions, the anions apart and the film unpolarised. Then r²SCAN relaxed it for up to about eight steps at one k-point, with the channel's inner planes held, and lined up the two sides by the potentials at their atoms. The insulator's edges are medians over 6 cells of the glass alone, which PET-MAD quenched and r²SCAN relaxed. They are from PBE0 with 1/ε∞ of exact exchange, in one snapshot of PET-MAD's zero-point and 300 K vibrations. The channel's edges are HSE06's at r²SCAN's lattice, with the valence edge raised as spin–orbit coupling raises r²SCAN's. The code is our DFT code, but for the channel's lattice and spin–orbit shift and the glass's ε∞, which are VASP's.", "check_against_measurements": {"summary": "This method failed its check, against internal photoemission from one group on 12 channels and photoemission from seven groups on silicon. Between channels, a change in the insulator's conduction edge over the channel's valence edge was 0.68 eV off (root mean square), where 0.5 was allowed and predicting no change gives 0.70. A change of insulator was 0.69 eV off for electrons, against 0.64, and 0.87 for holes, against 0.92. Without silica, both were about twice as far off as predicting no change. Against internal photoemission, the conduction edges of insulators other than silica lay 0.5 eV too low on silicon, on average, and 0.5 eV too high on germanium. Barriers for holes were 0.7 eV too high on average, and Al₂O₃'s and HfO₂'s on silicon 0.9 to 2.3 eV too high. Nine of the alloy channels weren't compared, SiGe among them. The channel's gap, which the barrier for electrons subtracts, is unchecked, as are the density, the permittivity and the bonds.", "properties": {}}, "caveats": ["The potential feels no long-range field, and it sets where the ions near the interface end up, and so the interface's dipole. Melting eight pairs again in r²SCAN moved their mean barriers by up to 0.7 eV, and the standard errors leave that out.", "A stack has a gap if r²SCAN gives it over 0.3 eV at its one k-point. The others are averaged in, and the mean is unsound if they are the majority.", "By our own rule, a cell is partly crystallised if its cations' strongest Bragg peak is over half a perfect crystal's. Glassy ones have 0.15 to 0.4 of it, and some lie between.", "The hybrid's gaps of these glasses can miss those of real films by about 2 eV either way. Silica's is 9.9 eV against a measured 8.9 (Afanas'ev and Stesmans, 2000)."], "this_stack": {"electron_barrier_ev": 0.931, "hole_barrier_ev": 3.516, "r2scan_gap_at_one_k_point_ev": 1.352}, "mean_of_all_stacks": {"electron_barrier_ev": 1.08, "hole_barrier_ev": 3.368, "percent_with_a_gap": 90.0}, "partly_crystallised": false, "strongest_bragg_peak_of_the_cations": 0.202, "mean_atom_of_the_channel_faces": {"bonds_to_insulator_anions": 2.062, "bonds_to_insulator_cations": 0.062, "bonds_along_the_face": 0.0, "share_with_under_four_bonds": 0.0}, "largest_force_left_ev_angstrom": 0.091, "quench_ps": 13.8, "structure_from_learned_potential": {"lattice_angstrom": [[11.336, 0.0, 0.0], [0.0, 11.336, 0.0], [0.0, 0.0, 33.656]], "sites_fractional": [["Ga", 0.9921, 0.0363, 0.4244], ["Ga", 0.2263, 0.2333, 0.4132], ["Ga", 0.9816, 0.5299, 0.4321], ["Ga", 0.2766, 0.7731, 0.4205], ["Ga", 0.5272, 0.0326, 0.4287], ["Ga", 0.7332, 0.2333, 0.414], ["Ga", 0.5484, 0.5296, 0.4208], ["Ga", 0.743, 0.747, 0.4172], ["As", 0.1085, 0.3857, 0.3825], ["As", 0.3779, 0.1179, 0.3797], ["As", 0.1172, 0.8756, 0.3808], ["As", 0.3905, 0.6306, 0.3806], ["As", 0.6281, 0.3817, 0.3746], ["As", 0.8763, 0.1312, 0.374], ["As", 0.6234, 0.8876, 0.3816], ["As", 0.8805, 0.6317, 0.3779], ["Ga", 0.0047, 0.2589, 0.3357], ["Ga", 0.248, 0.9939, 0.3384], ["Ga", 0.0073, 0.7549, 0.336], ["Ga", 0.2504, 0.5013, 0.3398], ["Ga", 0.4967, 0.2503, 0.3373], ["Ga", 0.7505, 0.9994, 0.3361], ["Ga", 0.5045, 0.7563, 0.3367], ["Ga", 0.755, 0.5021, 0.3355], ["As", 0.125, 0.125, 0.2947], ["As", 0.375, 0.375, 0.2947], ["As", 0.125, 0.625, 0.2947], ["As", 0.375, 0.875, 0.2947], ["As", 0.625, 0.125, 0.2947], ["As", 0.875, 0.375, 0.2947], ["As", 0.625, 0.625, 0.2947], ["As", 0.875, 0.875, 0.2947], ["Ga", 0.0, 0.0, 0.2526], ["Ga", 0.25, 0.25, 0.2526], ["Ga", 0.0, 0.5, 0.2526], ["Ga", 0.25, 0.75, 0.2526], ["Ga", 0.5, 0.0, 0.2526], ["Ga", 0.75, 0.25, 0.2526], ["Ga", 0.5, 0.5, 0.2526], ["Ga", 0.75, 0.75, 0.2526], ["As", 0.125, 0.375, 0.2105], ["As", 0.375, 0.125, 0.2105], ["As", 0.125, 0.875, 0.2105], ["As", 0.375, 0.625, 0.2105], ["As", 0.625, 0.375, 0.2105], ["As", 0.875, 0.125, 0.2105], ["As", 0.625, 0.875, 0.2105], ["As", 0.875, 0.625, 0.2105], ["Ga", 0.0, 0.25, 0.1684], ["Ga", 0.25, 0.0, 0.1684], ["Ga", 0.0, 0.75, 0.1684], ["Ga", 0.25, 0.5, 0.1684], ["Ga", 0.5, 0.25, 0.1684], ["Ga", 0.75, 0.0, 0.1684], ["Ga", 0.5, 0.75, 0.1684], ["Ga", 0.75, 0.5, 0.1684], ["As", 0.125, 0.125, 0.1263], ["As", 0.375, 0.375, 0.1263], ["As", 0.125, 0.625, 0.1263], ["As", 0.375, 0.875, 0.1263], ["As", 0.625, 0.125, 0.1263], ["As", 0.875, 0.375, 0.1263], ["As", 0.625, 0.625, 0.1263], ["As", 0.875, 0.875, 0.1263], ["Ga", 0.9958, 0.0073, 0.0845], ["Ga", 0.2441, 0.2543, 0.0827], ["Ga", 0.0026, 0.5007, 0.0859], ["Ga", 0.2447, 0.7538, 0.0821], ["Ga", 0.4886, 0.013, 0.0852], ["Ga", 0.7459, 0.2504, 0.0819], ["Ga", 0.4999, 0.5067, 0.0827], ["Ga", 0.7387, 0.7564, 0.0861], ["As", 0.1242, 0.3852, 0.0412], ["As", 0.3654, 0.1308, 0.0388], ["As", 0.1136, 0.8859, 0.0403], ["As", 0.3755, 0.6356, 0.0392], ["As", 0.6243, 0.3833, 0.0403], ["As", 0.8742, 0.1241, 0.0395], ["As", 0.6111, 0.8872, 0.0461], ["As", 0.8663, 0.6227, 0.0499], ["Ga", 0.9829, 0.2755, 0.0002], ["Ga", 0.2466, 0.9975, 0.995], ["Ga", 0.9539, 0.7711, 0.01], ["Ga", 0.2728, 0.4882, 0.9986], ["Ga", 0.4737, 0.2847, 0.0005], ["Ga", 0.7574, 0.9749, 0.0026], ["Ga", 0.4688, 0.796, 0.9999], ["Ga", 0.7834, 0.4831, 0.0016], ["Ta", 0.5461, 0.0089, 0.6305], ["Ta", 0.6428, 0.346, 0.492], ["O", 0.462, 0.0137, 0.9169], ["Ta", 0.8419, 0.3051, 0.6847], ["Ta", 0.3721, 0.5437, 0.729], ["O", 0.0105, 0.0752, 0.8791], ["O", 0.4113, 0.3817, 0.6394], ["O", 0.8448, 0.1465, 0.6943], ["O", 0.4818, 0.1491, 0.8342], ["O", 0.3097, 0.2969, 0.8136], ["O", 0.8796, 0.7135, 0.8254], ["O", 0.8985, 0.1972, 0.8081], ["O", 0.7082, 0.0244, 0.9532], ["O", 0.6095, 0.6388, 0.9067], ["O", 0.4714, 0.4146, 0.7125], ["Ta", 0.3649, 0.772, 0.6658], ["Ta", 0.8268, 0.3514, 0.796], ["O", 0.0233, 0.0495, 0.7623], ["O", 0.2957, 0.9793, 0.8605], ["O", 0.53, 0.4315, 0.4635], ["O", 0.2621, 0.8949, 0.6758], ["O", 0.3122, 0.3043, 0.4526], ["O", 0.9907, 0.559, 0.7051], ["O", 0.8674, 0.8767, 0.6968], ["O", 0.586, 0.7953, 0.9623], ["O", 0.5025, 0.866, 0.6558], ["O", 0.1105, 0.6163, 0.821], ["O", 0.0052, 0.3403, 0.6683], ["O", 0.2627, 0.1976, 0.8852], ["O", 0.6195, 0.7424, 0.517], ["Ta", 0.3559, 0.4497, 0.829], ["O", 0.8983, 0.7044, 0.6418], ["O", 0.5537, 0.1951, 0.6116], ["O", 0.5045, 0.9519, 0.4768], ["O", 0.0526, 0.3213, 0.8837], ["O", 0.6942, 0.3903, 0.6823], ["O", 0.3127, 0.6929, 0.7128], ["Ta", 0.5958, 0.1035, 0.9251], ["Ta", 0.0753, 0.417, 0.7115], ["O", 0.413, 0.608, 0.8412], ["Ta", 0.1898, 0.9985, 0.4805], ["O", 0.5633, 0.9684, 0.5786], ["O", 0.6456, 0.6534, 0.8271], ["O", 0.5511, 0.225, 0.9563], ["Ta", 0.1127, 0.1746, 0.9077], ["O", 0.9345, 0.9023, 0.5437], ["O", 0.6153, 0.16, 0.4411], ["O", 0.9711, 0.4289, 0.8126], ["Ta", 0.1926, 0.0394, 0.6525], ["O", 0.812, 0.7944, 0.4674], ["O", 0.8143, 0.2691, 0.6252], ["Ta", 0.8975, 0.7014, 0.6988], ["O", 0.1112, 0.5535, 0.4643], ["O", 0.3446, 0.2615, 0.5659], ["O", 0.2907, 0.9179, 0.448], ["O", 0.3219, 0.6839, 0.4665], ["Ta", 0.3165, 0.1316, 0.833], ["O", 0.2282, 0.4709, 0.7021], ["O", 0.397, 0.0841, 0.6452], ["Ta", 0.7569, 0.6333, 0.5015], ["O", 0.0134, 0.5736, 0.8943], ["O", 0.3099, 0.5069, 0.7778], ["O", 0.7165, 0.8009, 0.7778], ["Ta", 0.2449, 0.8229, 0.5704], ["Ta", 0.6692, 0.6393, 0.771], ["Ta", 0.6798, 0.2956, 0.5959], ["O", 0.0783, 0.7835, 0.5925], ["O", 0.7694, 0.5942, 0.962], ["O", 0.0361, 0.9321, 0.4689], ["Ta", 0.7468, 0.828, 0.8348], ["O", 0.8747, 0.3727, 0.9803], ["Ta", 0.0214, 0.7419, 0.8018], ["O", 0.3492, 0.8804, 0.9741], ["O", 0.266, 0.1326, 0.5051], ["O", 0.1831, 0.9122, 0.5277], ["O", 0.2323, 0.4641, 0.8655], ["O", 0.5867, 0.8569, 0.8507], ["O", 0.0581, 0.8918, 0.8193], ["O", 0.6589, 0.6322, 0.4453], ["Ta", 0.8549, 0.9347, 0.4959], ["O", 0.8256, 0.8352, 0.9813], ["O", 0.6689, 0.1652, 0.8796], ["O", 0.6765, 0.2547, 0.7852], ["Ta", 0.9793, 0.0573, 0.8215], ["O", 0.7499, 0.4958, 0.7759], ["Ta", 0.3657, 0.2371, 0.618], ["Ta", 0.1586, 0.1395, 0.7581], ["O", 0.7525, 0.6542, 0.7156], ["O", 0.9887, 0.7457, 0.7469], ["O", 0.7123, 0.2771, 0.5434], ["O", 0.7684, 0.3276, 0.4581], ["O", 0.3078, 0.7261, 0.6178], ["O", 0.5078, 0.2454, 0.5083], ["O", 0.2078, 0.0308, 0.9406], ["Ta", 0.7218, 0.7341, 0.9407], ["O", 0.864, 0.0644, 0.4623], ["O", 0.0268, 0.0261, 0.6518], ["O", 0.3669, 0.3784, 0.9783], ["O", 0.7519, 0.3632, 0.8454], ["O", 0.6854, 0.4931, 0.5178], ["O", 0.1346, 0.1428, 0.8189], ["Ta", 0.8606, 0.9989, 0.6628], ["O", 0.4084, 0.781, 0.9005], ["O", 0.4854, 0.6104, 0.6695], ["O", 0.3038, 0.0778, 0.7781], ["O", 0.6884, 0.0341, 0.6554], ["Ta", 0.5436, 0.4595, 0.6638], ["Ta", 0.0668, 0.4656, 0.8563], ["Ta", 0.9195, 0.7879, 0.5878], ["O", 0.3066, 0.4434, 0.5167], ["O", 0.7085, 0.964, 0.519], ["Ta", 0.2364, 0.583, 0.4976], ["O", 0.1286, 0.1219, 0.44], ["O", 0.0191, 0.705, 0.9659], ["O", 0.5083, 0.3897, 0.8426], ["Ta", 0.1184, 0.6624, 0.9276], ["O", 0.2011, 0.1067, 0.7047], ["O", 0.5147, 0.6168, 0.7533], ["Ta", 0.5206, 0.7057, 0.8675], ["Ta", 0.6127, 0.2615, 0.8359], ["O", 0.2361, 0.9624, 0.6028], ["O", 0.8303, 0.9685, 0.8285], ["O", 0.2104, 0.2013, 0.6315], ["Ta", 0.5512, 0.8877, 0.5246], ["O", 0.2247, 0.5677, 0.9524], ["O", 0.6193, 0.4423, 0.6093], ["O", 0.122, 0.3034, 0.7502], ["O", 0.7822, 0.7959, 0.892], ["O", 0.8953, 0.356, 0.735], ["Ta", 0.3165, 0.9167, 0.9114], ["O", 0.8425, 0.9178, 0.6141], ["O", 0.0659, 0.2117, 0.9586], ["O", 0.1812, 0.8009, 0.9079], ["Ta", 0.3492, 0.2791, 0.5053], ["O", 0.203, 0.6711, 0.5418], ["O", 0.8417, 0.6846, 0.5495], ["O", 0.8785, 0.5618, 0.4736], ["O", 0.4003, 0.8358, 0.5477]]}, "structure_after_r2scan": {"lattice_angstrom": [[11.336, 0.0, 0.0], [0.0, 11.336, 0.0], [0.0, 0.0, 33.656]], "sites_fractional": [["Ga", 0.9933, 0.0195, 0.4233], ["Ga", 0.2223, 0.2226, 0.4139], ["Ga", 0.9798, 0.5124, 0.4323], ["Ga", 0.2752, 0.7594, 0.4198], ["Ga", 0.5308, 0.0338, 0.431], ["Ga", 0.7403, 0.2311, 0.4115], ["Ga", 0.5469, 0.5151, 0.421], ["Ga", 0.7397, 0.7349, 0.4177], ["As", 0.1084, 0.3788, 0.3833], ["As", 0.3792, 0.1143, 0.3808], ["As", 0.1173, 0.8674, 0.3807], ["As", 0.3929, 0.6231, 0.3803], ["As", 0.6286, 0.3752, 0.3733], ["As", 0.8801, 0.1236, 0.3735], ["As", 0.6249, 0.8849, 0.3835], ["As", 0.8803, 0.6245, 0.3786], ["Ga", 0.0033, 0.2566, 0.3353], ["Ga", 0.248, 0.9916, 0.3385], ["Ga", 0.0025, 0.7506, 0.3358], ["Ga", 0.249, 0.4987, 0.3396], ["Ga", 0.4943, 0.2469, 0.3368], ["Ga", 0.7485, 0.9962, 0.3362], ["Ga", 0.5044, 0.7554, 0.3371], ["Ga", 0.754, 0.5009, 0.3352], ["As", 0.125, 0.125, 0.2947], ["As", 0.375, 0.375, 0.2947], ["As", 0.125, 0.625, 0.2947], ["As", 0.375, 0.875, 0.2947], ["As", 0.625, 0.125, 0.2947], ["As", 0.875, 0.375, 0.2947], ["As", 0.625, 0.625, 0.2947], ["As", 0.875, 0.875, 0.2947], ["Ga", 0.0, 0.0, 0.2526], ["Ga", 0.25, 0.25, 0.2526], ["Ga", 0.0, 0.5, 0.2526], ["Ga", 0.25, 0.75, 0.2526], ["Ga", 0.5, 0.0, 0.2526], ["Ga", 0.75, 0.25, 0.2526], ["Ga", 0.5, 0.5, 0.2526], ["Ga", 0.75, 0.75, 0.2526], ["As", 0.125, 0.375, 0.2105], ["As", 0.375, 0.125, 0.2105], ["As", 0.125, 0.875, 0.2105], ["As", 0.375, 0.625, 0.2105], ["As", 0.625, 0.375, 0.2105], ["As", 0.875, 0.125, 0.2105], ["As", 0.625, 0.875, 0.2105], ["As", 0.875, 0.625, 0.2105], ["Ga", 0.0, 0.25, 0.1684], ["Ga", 0.25, 0.0, 0.1684], ["Ga", 0.0, 0.75, 0.1684], ["Ga", 0.25, 0.5, 0.1684], ["Ga", 0.5, 0.25, 0.1684], ["Ga", 0.75, 0.0, 0.1684], ["Ga", 0.5, 0.75, 0.1684], ["Ga", 0.75, 0.5, 0.1684], ["As", 0.125, 0.125, 0.1263], ["As", 0.375, 0.375, 0.1263], ["As", 0.125, 0.625, 0.1263], ["As", 0.375, 0.875, 0.1263], ["As", 0.625, 0.125, 0.1263], ["As", 0.875, 0.375, 0.1263], ["As", 0.625, 0.625, 0.1263], ["As", 0.875, 0.875, 0.1263], ["Ga", 0.999, 0.0039, 0.0843], ["Ga", 0.2471, 0.2506, 0.0829], ["Ga", 0.0054, 0.4975, 0.0861], ["Ga", 0.2471, 0.7511, 0.0824], ["Ga", 0.4918, 0.0096, 0.0852], ["Ga", 0.7481, 0.2479, 0.0824], ["Ga", 0.5018, 0.5038, 0.0831], ["Ga", 0.7432, 0.7517, 0.0863], ["As", 0.1253, 0.3794, 0.0413], ["As", 0.3687, 0.1255, 0.0386], ["As", 0.1167, 0.8803, 0.0397], ["As", 0.3775, 0.6308, 0.0397], ["As", 0.6265, 0.3795, 0.0405], ["As", 0.8754, 0.1196, 0.0397], ["As", 0.6147, 0.881, 0.0466], ["As", 0.8689, 0.6173, 0.0493], ["Ga", 0.9857, 0.2677, 0.0003], ["Ga", 0.2525, 0.9898, 0.995], ["Ga", 0.9585, 0.7641, 0.0093], ["Ga", 0.275, 0.4813, 0.0002], ["Ga", 0.4764, 0.2795, 0.0011], ["Ga", 0.7614, 0.9673, 0.0036], ["Ga", 0.4759, 0.7871, 0.0006], ["Ga", 0.787, 0.4745, 0.002], ["Ta", 0.5566, 0.9827, 0.6308], ["Ta", 0.6441, 0.3158, 0.4874], ["O", 0.4727, 0.004, 0.918], ["Ta", 0.8563, 0.2836, 0.682], ["Ta", 0.3901, 0.5199, 0.7265], ["O", 0.0224, 0.063, 0.8797], ["O", 0.4255, 0.3531, 0.6385], ["O", 0.8585, 0.1259, 0.6936], ["O", 0.4956, 0.1404, 0.8372], ["O", 0.3237, 0.2843, 0.8139], ["O", 0.8943, 0.6978, 0.8231], ["O", 0.9138, 0.1783, 0.8076], ["O", 0.7125, 0.0195, 0.9549], ["O", 0.6179, 0.6278, 0.906], ["O", 0.4883, 0.3892, 0.7103], ["Ta", 0.3755, 0.7481, 0.6642], ["Ta", 0.8444, 0.3319, 0.7949], ["O", 0.0398, 0.0276, 0.7637], ["O", 0.3089, 0.9686, 0.8617], ["O", 0.5304, 0.4084, 0.462], ["O", 0.274, 0.8704, 0.6755], ["O", 0.3095, 0.2897, 0.4537], ["O", 0.0113, 0.5398, 0.7082], ["O", 0.8721, 0.8559, 0.6978], ["O", 0.5925, 0.7807, 0.9626], ["O", 0.5146, 0.8403, 0.6568], ["O", 0.1245, 0.6008, 0.8189], ["O", 0.0165, 0.3255, 0.666], ["O", 0.2727, 0.1882, 0.8856], ["O", 0.6169, 0.7251, 0.5159], ["Ta", 0.3701, 0.4375, 0.8282], ["O", 0.9126, 0.6847, 0.6431], ["O", 0.5615, 0.1658, 0.6086], ["O", 0.5076, 0.9471, 0.4776], ["O", 0.0656, 0.3099, 0.8841], ["O", 0.7107, 0.3719, 0.6798], ["O", 0.3257, 0.6668, 0.7109], ["Ta", 0.6031, 0.0993, 0.926], ["Ta", 0.0905, 0.3953, 0.7102], ["O", 0.4232, 0.5971, 0.8401], ["Ta", 0.1899, 0.9831, 0.4803], ["O", 0.5757, 0.9354, 0.5798], ["O", 0.6594, 0.6351, 0.8265], ["O", 0.5542, 0.2192, 0.957], ["Ta", 0.1236, 0.1619, 0.9091], ["O", 0.9343, 0.8809, 0.5437], ["O", 0.6229, 0.1644, 0.4443], ["O", 0.9891, 0.4093, 0.811], ["Ta", 0.2015, 0.0144, 0.6526], ["O", 0.811, 0.7775, 0.4677], ["O", 0.8217, 0.2396, 0.623], ["Ta", 0.9153, 0.6824, 0.6991], ["O", 0.1045, 0.5229, 0.4679], ["O", 0.3441, 0.2364, 0.5664], ["O", 0.2917, 0.9011, 0.4488], ["O", 0.314, 0.6599, 0.464], ["Ta", 0.3305, 0.12, 0.8346], ["O", 0.2451, 0.4446, 0.7005], ["O", 0.406, 0.055, 0.6441], ["Ta", 0.751, 0.6098, 0.501], ["O", 0.0258, 0.562, 0.8923], ["O", 0.3281, 0.4877, 0.7758], ["O", 0.73, 0.7824, 0.7767], ["Ta", 0.2463, 0.8012, 0.5683], ["Ta", 0.6851, 0.6199, 0.7705], ["Ta", 0.6896, 0.2645, 0.592], ["O", 0.0806, 0.7581, 0.5902], ["O", 0.775, 0.5861, 0.9621], ["O", 0.0355, 0.9178, 0.4697], ["Ta", 0.7612, 0.8118, 0.8338], ["O", 0.8773, 0.3644, 0.98], ["Ta", 0.0378, 0.728, 0.8007], ["O", 0.3565, 0.8725, 0.9745], ["O", 0.265, 0.1154, 0.5054], ["O", 0.1817, 0.8954, 0.5278], ["O", 0.246, 0.4522, 0.8649], ["O", 0.5999, 0.8425, 0.8475], ["O", 0.0739, 0.8752, 0.8214], ["O", 0.6556, 0.6184, 0.4457], ["Ta", 0.8566, 0.9161, 0.4948], ["O", 0.8285, 0.8284, 0.9812], ["O", 0.6833, 0.1616, 0.8815], ["O", 0.692, 0.2371, 0.7859], ["Ta", 0.9955, 0.0393, 0.8224], ["O", 0.7681, 0.4782, 0.7757], ["Ta", 0.3762, 0.2097, 0.6175], ["Ta", 0.175, 0.1179, 0.7586], ["O", 0.7718, 0.6323, 0.716], ["O", 0.0105, 0.736, 0.7455], ["O", 0.7201, 0.2533, 0.5391], ["O", 0.7782, 0.3221, 0.4557], ["O", 0.3163, 0.708, 0.616], ["O", 0.5071, 0.2227, 0.5088], ["O", 0.2177, 0.0235, 0.9404], ["Ta", 0.7302, 0.7252, 0.9408], ["O", 0.8599, 0.0423, 0.4597], ["O", 0.0362, 0.9992, 0.6534], ["O", 0.3685, 0.3724, 0.9791], ["O", 0.771, 0.3503, 0.8444], ["O", 0.6823, 0.4692, 0.5154], ["O", 0.149, 0.1275, 0.8192], ["Ta", 0.8682, 0.9759, 0.6631], ["O", 0.4223, 0.7714, 0.8991], ["O", 0.4954, 0.5837, 0.6667], ["O", 0.3215, 0.0634, 0.78], ["O", 0.6962, 0.0141, 0.6567], ["Ta", 0.558, 0.4342, 0.6612], ["Ta", 0.0807, 0.4512, 0.8557], ["Ta", 0.9216, 0.7659, 0.5859], ["O", 0.3107, 0.424, 0.5186], ["O", 0.7114, 0.9476, 0.5188], ["Ta", 0.236, 0.5585, 0.497], ["O", 0.1277, 0.1074, 0.4404], ["O", 0.0185, 0.6996, 0.964], ["O", 0.5241, 0.3804, 0.8412], ["Ta", 0.123, 0.6539, 0.9276], ["O", 0.2153, 0.0759, 0.7061], ["O", 0.5324, 0.5931, 0.7512], ["Ta", 0.5334, 0.6935, 0.8661], ["Ta", 0.6293, 0.2515, 0.8366], ["O", 0.2351, 0.9385, 0.603], ["O", 0.8446, 0.9525, 0.8281], ["O", 0.2218, 0.1767, 0.6343], ["Ta", 0.5543, 0.8718, 0.5238], ["O", 0.2245, 0.5608, 0.9545], ["O", 0.6309, 0.41, 0.6068], ["O", 0.1358, 0.2805, 0.7487], ["O", 0.7925, 0.7815, 0.8908], ["O", 0.9072, 0.3328, 0.7332], ["Ta", 0.3297, 0.904, 0.9126], ["O", 0.8474, 0.8936, 0.6149], ["O", 0.0722, 0.2025, 0.9591], ["O", 0.1945, 0.7911, 0.9097], ["Ta", 0.3499, 0.2609, 0.5058], ["O", 0.2094, 0.6508, 0.5408], ["O", 0.8366, 0.6617, 0.5502], ["O", 0.8747, 0.546, 0.473], ["O", 0.401, 0.8232, 0.5463]]}, "definitions": "The barrier for holes is the channel's valence edge less the insulator's, and that for electrons is the insulator's conduction edge less the channel's. By our own rule, the glass's valence edge passes over one filled level for every 20 anions, which in oxides usually puts it 0.2 to 0.7 eV under the highest, and with nitrogen can put it further. Its conduction edge passes over up to as many empty levels that are spread over fewer than ten atoms.", "run_times": ["r²SCAN and HSE06 on the channel's crystal in our DFT code (8 atoms): 46 s on 16 vCPUs (Intel Xeon).", "melt, quench and vibrations of the glass with PET-MAD, 6 runs (98 atoms): 900 to 1,981 s each on 4 vCPUs (AMD EPYC, Intel Xeon).", "r²SCAN relaxation of the glass in our DFT code, 6 runs (98 atoms): 135 to 507 s each on 16 vCPUs (AMD EPYC, Intel Xeon).", "levels of the glass in our DFT code, once with HSE06 and twice with dielectric-dependent PBE0, 6 runs (98 atoms): 205 to 414 s each on 16 vCPUs (AMD EPYC).", "melt and quench of the insulator on the channel with PET-MAD, 10 runs (226 atoms): 591 to 1,848 s each on 16 vCPUs (AMD EPYC, Intel Xeon).", "r²SCAN relaxation of the stack in our DFT code, 10 runs (226 atoms): 220 to 1,023 s each on 16 vCPUs (AMD EPYC, Intel Xeon)."]}